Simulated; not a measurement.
{"formula": "Cr2Rh6Pd", "space_group": "C2/m", "property": "magnetic ground state among collinear orders", "method": {"name": "r²SCAN", "program": "dft", "known_error": "On metals of V to Ni other than oxides and halides in our tests, it told rightly whether a magnet has a net moment or is an antiferromagnet in 82 of 96, made strong magnets' net moments 14% too large on average, and gave moments to 13 of 22 that have no magnetic order. Its competing phases and elements may have used any of our builds. Put on one zero, their energies agreed within 0.13 meV per atom in nine of ten, but about one magnetic run in fifty ended in another state."}, "notes": ["The moments are spins alone, and a site's is that within a sphere whose radius is about 0.4 of its atom's shortest bond.", "A label such as Rh1 counts that element's sites, in the structure's order.", "The polarisation is averaged over about 0.1 eV.", "Moments that are too large can reverse the polarisation's sign, as they do in iron.", "r²SCAN puts the magnetic metals Cr, Fe and Co too low in energy beside many of their compounds, so one that has been made can seem unstable, most of all where that element is among its competing phases.", "In our tests r²SCAN made most magnetic metals' net moments too large, a few by over half. A weak moment can be several times too large, and even a large one may not be real."], "caution": "Some of these results are doubtful; see the notes after them.", "structure": {"cell": {"a": 8.506, "b": 3.814, "c": 8.091, "beta": 108.23}, "sites": [["Cr", "4i", 0.3306, 0, 0.7761], ["Rh", "4i", 0, 0, 0.6635], ["Rh", "4i", 0.3308, 0, 0.4419], ["Rh", "4i", 0.3329, 0, 0.1133], ["Pd", "2a", 0, 0, 0]], "relaxed_in": "r²SCAN", "starting_structure": "a calculated one from the Alexandria database"}, "values": {"magnetic_order": "ferrimagnetic", "kind_of_order_is_decided_in_this_method": true, "net_moment_μB_per_formula_unit": 2.79, "magnetisation_T": 0.26, "site_moments_μB": {"Cr": 2.89, "Rh1": -0.54, "Rh2": -0.51, "Rh3": -0.6, "Pd": -0.21}, "spin_polarisation_at_fermi_level_percent": 27, "list_of_orders": [{"order": "parallel spins on Cr with Rh1, Rh2 and Rh3 opposed", "energy_meV_per_magnetic_atom": 0}, {"order": "spins opposed in none of the Cr–Cr pairs at 3.81 Å, none at 3.86 Å, all at 4.66 Å and none at 5.99 Å", "energy_meV_per_magnetic_atom": 26}, {"order": "spins opposed in none of the Cr–Cr pairs at 3.81 Å, none at 3.86 Å, 3/4 at 4.66 Å and all at 5.99 Å", "energy_meV_per_magnetic_atom": 51}, {"order": "spins opposed in none of the Cr–Cr pairs at 3.81 Å, all at 3.86 Å, 1/4 at 4.66 Å and none at 5.99 Å", "energy_meV_per_magnetic_atom": 54}, {"order": "spins opposed in all of the Cr–Cr pairs at 3.81 Å, all at 3.86 Å, half at 4.66 Å and none at 5.99 Å", "energy_meV_per_magnetic_atom": 55}]}, "ground_state": {"method": "r²SCAN", "program": "dft", "energy_above_hull_meV_per_atom": 69}, "notes_on_the_results": {"notes": ["By their coarse meshes of k-points, the list's energies can be several meV off.", "This is the lowest state found from 14 collinear starts. The list's distances and energies, per Cr, are from rougher runs with fewer k-points, on the structure relaxed from parallel spins. With the two compared states relaxed and with the full k-points, the best other state whose large spins aren't parallel lies 9.6 meV per Cr higher. The list leaves out further states, from +68 up."]}}